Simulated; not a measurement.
{"formula": "Na4Tl3CoO8", "space_group": "R-3m", "property": "electric field gradients and quadrupole couplings", "method": {"name": "r²SCAN", "program": "dft", "known_error": "In our tests on 74 crystals, 83 quadrupole couplings of various elements lay typically 10% from the measured ones, and within 25% four times in five, though small ones can be far off."}, "notes": ["The gradients are for atoms at rest. Vzz is the tensor's principal value of largest size. A coupling is the size of eQVzz/h, for the isotope's tabulated quadrupole moment Q (Stone, IAEA, INDC(NDS)-0833, 2021). A site's number counts its element's sites in the structure's order.", "Spin–orbit coupling is left out, which can move the gradients at and beside Tl. In our tests it moved some heavy elements' by next to nothing, and Bi's in Bi₂Se₃ by over half.", "We haven't compared a gradient at Tl with measurement, so the known error doesn't cover it."], "caution": "Some of these results are doubtful; see the notes after them.", "values": {"sites": {"Na1": {"Vzz_1e21_V_per_m2": 0.18, "asymmetry": 0.0, "Vzz_axis": "along c", "isotope": "23Na", "quadrupole_coupling_size_MHz": 0.454, "highest_NQR_line_MHz": 0.227}, "Na2": {"Vzz_1e21_V_per_m2": 0.96, "asymmetry": 0.82, "Vzz_axis": "at right angles to c", "isotope": "23Na", "quadrupole_coupling_size_MHz": 2.42, "highest_NQR_line_MHz": 1.34}, "Tl": {"Vzz_1e21_V_per_m2": 17.0, "asymmetry": 0.39}, "Co": {"Vzz_1e21_V_per_m2": -0.72, "asymmetry": 0.0, "isotope": "59Co", "quadrupole_coupling_size_MHz": 7.36, "highest_NQR_line_MHz": 1.58}, "O1": {"Vzz_1e21_V_per_m2": -1.29, "asymmetry": 0.0, "isotope": "17O", "quadrupole_coupling_size_MHz": 0.797, "highest_NQR_line_MHz": 0.239}, "O2": {"Vzz_1e21_V_per_m2": 5.33, "asymmetry": 0.52, "isotope": "17O", "quadrupole_coupling_size_MHz": 3.3, "highest_NQR_line_MHz": 0.944}}}, "structure": {"cell": {"a": 6.524, "c": 16.211}, "sites": [["Na", "3a", 0, 0, 0], ["Na", "9e", 0.5, 0, 0], ["Tl", "9d", 0.5, 0, 0.5], ["Co", "3b", 0, 0, 0.5], ["O", "6c", 0, 0, 0.245], ["O", "18h", 0.1464, 0.8536, 0.5689]], "relaxed_in": "r²SCAN", "starting_structure": "a calculated one from the Alexandria database"}, "ground_state": {"method": "r²SCAN", "program": "dft", "energy_above_hull_meV_per_atom": 75, "magnetic_order": "none"}, "notes_on_the_results": {"notes": ["Where the asymmetry is near 1, Vzz's sign and axis say little.", "The remaining notes are on the crystal's structure and ground state.", "The crystal's relaxation began in space group C2/m with 16 atoms in the primitive cell, and ended within 0.03 Å of the higher symmetry of space group R-3m.", "At its size, the gap in r²SCAN is typically 20 to 40% too narrow, by our tests, and can be under half the real one."]}, "run_times": {"this_property": ["r²SCAN single point with electric field gradients (16 atoms, 6×6×6 k-mesh): 16 s on 4 vCPUs (Intel Xeon)."]}}